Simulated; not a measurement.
{"material": "amorphous Zn₅₂Ga₄₈ oxide", "nominal_atomic_percent": {"Ga": 21.43, "O": 55.36, "Zn": 23.21}, "how_its_cells_were_made": "The learned potential PET-MAD-S 1.6 cooled 6 melts of about 103 atoms (starting temperature 2900 to 3300 K) at 63 to 72 K/ps, with its pressure corrected to DFT's, to 45% of their starting temperature, and then to 300 K in a few ps. VASP, in r²SCAN+rVV10 without spin, then relaxed each glass's atoms and volume at 0 K. Springs kept the hot anions from pairing. So fast a quench leaves more disorder than a real glass has, and the composition may really crystallise or unmix.", "cell": "Number 5 of 6. One cell's values scatter about the glass's.", "atoms_in_the_cell": {"Ga": 22, "O": 57, "Zn": 24}, "structure": {"method": "A learned potential's quench, last relaxed in r²SCAN+rVV10 by our DFT code.", "cubic_cell_side_angstrom": 10.784, "positions_angstrom": {"Ga": [[0.91, 3.81, 8.68], [9.81, 10.35, 3.6], [10.06, 3.6, 5.12], [6.91, 0.59, 4.22], [9.46, 8.3, 8.0], [5.97, 1.71, 6.86], [3.19, 5.69, 7.93], [8.73, 4.71, 7.69], [4.4, 6.74, 10.34], [0.15, 7.77, 2.26], [3.15, 6.91, 2.02], [2.03, 8.97, 4.38], [6.11, 6.52, 2.37], [5.79, 1.87, 9.72], [0.41, 1.51, 1.55], [4.21, 10.08, 5.8], [0.77, 4.83, 0.91], [0.96, 7.16, 9.97], [7.42, 5.18, 4.96], [2.52, 9.63, 0.16], [4.59, 9.8, 8.54], [1.59, 7.98, 6.83]], "O": [[0.94, 3.82, 4.35], [4.76, 6.06, 1.21], [2.06, 5.42, 2.28], [4.11, 9.84, 1.25], [0.81, 9.03, 10.48], [2.42, 9.51, 6.28], [6.18, 2.05, 5.06], [5.88, 9.9, 4.76], [4.4, 7.28, 3.44], [8.67, 4.13, 4.02], [2.99, 10.33, 9.24], [9.69, 9.13, 2.24], [9.83, 3.57, 8.69], [1.66, 2.18, 9.07], [4.5, 0.57, 7.14], [5.34, 8.14, 9.59], [8.43, 10.47, 4.82], [4.07, 2.3, 2.9], [4.49, 2.23, 0.15], [9.95, 7.07, 9.23], [2.13, 7.13, 5.2], [7.87, 6.37, 1.47], [3.44, 10.16, 4.02], [4.73, 6.05, 6.86], [9.7, 4.34, 0.8], [1.92, 0.48, 1.11], [4.93, 8.82, 7.02], [9.64, 10.16, 8.29], [1.87, 8.26, 2.64], [7.77, 7.01, 5.02], [1.32, 5.13, 9.95], [5.52, 2.84, 8.21], [7.63, 5.47, 8.97], [2.14, 7.2, 8.36], [10.35, 6.51, 3.52], [1.42, 3.06, 1.32], [2.33, 1.55, 5.98], [7.22, 4.36, 6.59], [9.9, 5.09, 6.3], [0.08, 6.66, 0.84], [4.33, 5.27, 9.3], [7.65, 8.44, 7.55], [7.42, 0.79, 7.43], [3.56, 4.41, 4.65], [7.27, 2.24, 10.76], [10.48, 1.24, 3.18], [6.88, 0.9, 2.42], [6.38, 8.42, 2.02], [5.84, 10.77, 9.59], [6.13, 5.11, 3.64], [2.82, 7.54, 0.2], [8.09, 9.7, 10.71], [0.47, 9.9, 4.59], [10.18, 1.99, 5.95], [1.96, 4.5, 7.32], [10.56, 8.0, 6.57], [9.88, 1.18, 0.3]], "Zn": [[0.84, 1.0, 5.03], [7.28, 8.8, 5.6], [2.6, 3.61, 2.94], [9.05, 2.93, 10.36], [9.7, 6.84, 5.32], [5.93, 4.73, 8.17], [7.56, 10.14, 8.76], [2.5, 0.95, 7.8], [8.19, 8.32, 1.33], [1.28, 5.71, 4.18], [5.99, 7.38, 7.76], [9.21, 0.71, 6.85], [5.6, 2.11, 1.67], [8.82, 5.94, 10.48], [2.64, 2.11, 10.69], [8.03, 0.64, 0.89], [5.14, 3.43, 4.18], [5.82, 9.41, 0.34], [4.95, 9.16, 3.09], [9.08, 5.18, 2.48], [4.13, 6.25, 5.04], [3.39, 0.54, 2.42], [10.19, 10.25, 10.17], [2.37, 3.4, 5.79]]}}, "density": {"method": "The volume that VASP's r²SCAN+rVV10 gave after the learned potential's quench.", "known_error": "It was 4% from the measured density (root mean square) in 45 oxide glasses and dense films.", "g_per_cm3": 5.32}, "thermal_conductivity": {"method": "Calculated by the harmonic theory of Allen and Feldman, in r²SCAN+rVV10 without spin, by our plane-wave PAW DFT code. That relaxed the cell's atoms again at its volume, to 0.003 eV/Å, and found its force constants by perturbation theory, at 500 eV and Γ. They were interpolated to 4×4×4 wavevectors, with the long-ranged forces of the Born charges. A mode's diffusivity sums its couplings to the others by the heat flux, and we gave that sum's delta function a Gaussian's standard deviation of 0.98 meV, which is four spacings of the lower half of the modes. The modes have Bose–Einstein statistics, and the structure is frozen at every temperature. Anharmonicity, the long free paths of sound waves, any electrons' heat and a film's interfaces are left out.", "known_error": "It usually reads low, and it failed its check on films. For about 55 bulk oxide glasses at room temperature, it gave a median 0.8 of the measured value, and 0.65 to 1.1 for eight in ten. About a quarter of those were measured as diffusivities, which we multiplied by our own heat capacities. For 19 oxide and nitride films the median was 0.8 too, but that range was 0.5 to 1.6, and it predicted the changes between one laboratory's films no better than assuming none. In–Zn and In–Ga–Zn oxides read 0.45 to 0.75, and no oxide of Hf or Zr could be checked. Other temperatures are nearly unchecked, and the cold values can be much lower still, as Si₃N₄'s was at 100 K.", "at_300_k_w_per_m_k": 0.811, "along_x_y_and_z_at_300_k_w_per_m_k": [0.843, 0.723, 0.868], "by_temperature_w_per_m_k": {"100 K": 0.476, "150 K": 0.616, "200 K": 0.707, "250 K": 0.768, "300 K": 0.811, "400 K": 0.863, "500 K": 0.892, "600 K": 0.909}}, "dielectric_response": {"method": "Perturbation theory in r²SCAN+rVV10 by our DFT code, on a shifted 2×2×2 mesh, with the ions' part from the harmonic modes at Γ. One soft mode can dominate that part in a cell.", "known_error": "These weren't themselves checked against measurements. In 356 oxide cells both constants were a median 2% above those of a method in VASP, whose static constant erred by about 25% against measured oxides. That one was 1.6 to 1.8 times too high for five of nine films with much La or Zr, and only 0.4 to 0.6 of the four highest measured constants, those of Nb₂O₅, SrTa₂O₆, LaLuO₃ and a bismuth borate.", "electronic_dielectric_constant": 3.78, "static_dielectric_constant": 11.7, "mean_born_charges_e": {"Ga": 2.85, "O": -1.99, "Zn": 2.1}}, "run_times": ["r²SCAN+rVV10 relaxation, perturbation theory with a field and Allen–Feldman sums in our DFT code (103 atoms): 630 s on 16 vCPUs (AMD EPYC)."]}